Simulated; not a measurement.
{"formula": "Mn2Pt3Cu", "space_group": "Pmmm", "property": "Bader charges", "method": {"name": "r²SCAN, with Bader's analysis of the density", "program": "our DFT code", "known_error": "In our tests on over 100 crystals, our DFT code's and VASP's mean charges of an element differed by 0.01 e in the median, and by about 0.3 e at most, in perchlorates, where our DFT code's match a calculation with all the electrons."}, "notes": ["Sites are numbered by element in the order of the structure's list, and are given only where an element's atoms differ by 0.05 e or more.", "A Bader charge is not an oxidation state: in a salt it's usually smaller, and in an alloy it also counts how the atoms share the space.", "Our own script averages the atoms' charges, and gives any maximum of the density on a bond between two like atoms of a non-metal or metalloid to those atoms.", "Electrons between the atoms, as in an electride, count as an atom's unless the density has a maximum there.", "The values leave out spin–orbit coupling.", "The remaining notes are on the crystal's structure and ground state.", "r²SCAN can give a metal moments that are too large, or that the real one lacks, and can choose the wrong order.", "r²SCAN's large moments on Mn made several metals' volumes over 5% too large in our tests."], "caution": "The crystal's structure or ground state is in some doubt; see the notes after the results.", "structure": {"cell": {"a": 2.806, "b": 3.65, "c": 8.369}, "sites": [["Mn", "2q", 0, 0, 0.1735], ["Pt", "1f", 0.5, 0.5, 0], ["Pt", "2t", 0.5, 0.5, 0.3363], ["Cu", "1c", 0, 0, 0.5]], "relaxed_in": "r²SCAN", "starting_structure": "a calculated one from the Alexandria database"}, "values": {"mean_charges_e": {"Mn": 0.99, "Pt": -0.77, "Cu": 0.32}, "charges_of_unlike_sites_e": {"Pt1": -0.9, "Pt2": -0.7}, "mean_basin_volumes_Å3": {"Mn": 10.0, "Pt": 18.4, "Cu": 10.6}}, "ground_state": {"method": "r²SCAN", "program": "our DFT code", "energy_above_hull_meV_per_atom": 0, "magnetic_order": "antiferromagnetic"}, "notes_on_the_results": {"notes": ["The remaining notes are on the crystal's structure and ground state.", "The crystal's relaxation began in space group P4/mmm with 6 atoms in the primitive cell, and didn't keep that symmetry.", "Against the structure on which the magnetic orders were first compared, the lowest one's relaxation strains the crystal by up to 14.9%."]}, "run_times": {"this_property": ["Our DFT code, r²SCAN single point with Bader charges (12 atoms, 512 k-points, spin-polarised): 36 s on 16 vCPUs (AMD EPYC)."]}}